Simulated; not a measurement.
{"formula": "BeSnAs2", "space_group": "I-42d", "property": "Raman spectrum", "method": {"name": "harmonic modes at Γ, from force constants, Born charges and Raman tensors by perturbation theory in r²SCAN, with Placzek's formula for a powder's areas at 532 nm and 300 K, off resonance", "program": "The DFT code, with our own scripts for the modes, their symmetries and their areas", "known_error": "In our tests on 40 insulators, half of 110 measured Raman lines were met within 1.4%, and nine in ten within 7%; the line of largest area was the one that is measured strongest in 8 of 10 crystals (whose spectra we took from memory), and no efficiency was set against a measured one."}, "notes": ["Strongest means of largest area. Widths aren't calculated, and a narrow line may stand taller.", "Only a few kinds of bond are examined in naming a mode's motion, so it may also stretch others.", "The values leave out spin–orbit coupling.", "The remaining notes are on the crystal's structure and ground state.", "With spin–orbit coupling a gap in r²SCAN is usually too narrow, so it needn't be nearer the real one than the gap without."], "caution": "Some of these results are doubtful; see the notes after them.", "values": {"lines_allowed_by_symmetry": 13, "strongest_line_cm-1": 188, "strongest_line_percent_of_area": 36, "strongest_line_efficiency_1e-9_per_cm_per_sr": 15000, "total_efficiency_1e-9_per_cm_per_sr": 42000, "lines": [{"frequency_cm-1": 84, "symmetry": "E", "area_percent_of_strongest": "<1", "kinetic_energy_and_motion": "Sn 58%, As 41%"}, {"frequency_cm-1": 113, "symmetry": "B1", "area_percent_of_strongest": "<1", "kinetic_energy_and_motion": "Sn 64%, As 34%"}, {"frequency_cm-1": 121, "symmetry": "B2", "area_percent_of_strongest": 31, "kinetic_energy_and_motion": "As 63%, Sn 30%"}, {"frequency_cm-1": 138, "symmetry": "E", "area_percent_of_strongest": 15, "kinetic_energy_and_motion": "As 81%"}, {"frequency_cm-1": 188, "symmetry": "A1", "area_percent_of_strongest": 100, "kinetic_energy_and_motion": "As 100%"}, {"frequency_cm-1": 223, "symmetry": "E", "area_percent_of_strongest": "<1", "kinetic_energy_and_motion": "As 53%, Sn 45%"}, {"frequency_cm-1": 228, "symmetry": "B1", "area_percent_of_strongest": 1, "kinetic_energy_and_motion": "As 64%, Sn 35%"}, {"frequency_cm-1": 229, "symmetry": "E", "area_percent_of_strongest": 26, "kinetic_energy_and_motion": "As 59%, Sn 41%"}, {"frequency_cm-1": 232, "symmetry": "B2", "area_percent_of_strongest": 30, "kinetic_energy_and_motion": "As 72%, Sn 28%"}, {"frequency_cm-1": 445, "symmetry": "E", "area_percent_of_strongest": 12, "kinetic_energy_and_motion": "Be 96%; stretches Be–As"}, {"frequency_cm-1": 483, "symmetry": "E", "area_percent_of_strongest": 46, "kinetic_energy_and_motion": "Be 92%; stretches Be–As"}, {"frequency_cm-1": 512, "symmetry": "B2", "area_percent_of_strongest": 9, "kinetic_energy_and_motion": "Be 89%; stretches Be–As"}, {"frequency_cm-1": 516, "symmetry": "B1", "area_percent_of_strongest": 3, "kinetic_energy_and_motion": "Be 97%; stretches Be–As"}], "optical_modes_by_where_symmetry_allows_them": {"Raman": "A1 + 3B1", "Raman and infrared": "3B2 + 6E", "neither Raman nor infrared": "2A2"}, "mean_electronic_permittivity": 11.46}, "structure": {"cell": {"a": 5.613, "c": 11.295}, "sites": [["Be", "4a", 0, 0, 0], ["Sn", "4b", 0, 0, 0.5], ["As", "8d", 0.1974, 0.25, 0.125]], "relaxed_in": "r²SCAN", "starting_structure": "a calculated one from the Materials Project"}, "ground_state": {"method": "r²SCAN", "program": "dft", "energy_above_hull_meV_per_atom": 0, "magnetic_order": "none"}, "notes_on_the_results": {"notes": ["In the vibration at 188 cm⁻¹, with the largest move of an atom taken as 0.1 Å, the first-order changes of length include +0.05 Å for Be–As (2.28 Å long) and −0.06 Å for Sn–As (2.62 Å long).", "With a least direct gap of only 1.21 eV in r²SCAN, the Raman strengths are rough, and in our test a gap of 1.2 eV gave ZnO the wrong strongest line. They grow fast as a gap narrows, so any error in the gap shows in them, and a laser of 2.33 eV that is near the real gap, or above it, gives other strengths, by resonance.", "Polar modes are given at their transverse frequencies, with only the Raman area that is scattered within about 15 cm⁻¹ of those. Their longitudinal and oblique waves scatter at other frequencies, up to 526 cm⁻¹, and are left out of the lines, the total and the shares.", "A separate calculation of its harmonic spectrum, by frozen waves, found no imaginary mode at its own wavevectors.", "The remaining notes are on the crystal's structure and ground state.", "At its size, the gap in r²SCAN is typically 20 to 40% too narrow, by our tests, and can be under half the real one."]}, "run_times": {"this_property": ["r²SCAN DFPT Γ-point phonons, permittivity and Born charges with their ground state (8 atoms, 147 k-points, 8×8×8 k-mesh for the density and further k-points of its own for the field's response): 5.8 min on 4 vCPUs (Intel Xeon Platinum 8375C).", "r²SCAN DFPT Raman tensors and χ⁽²⁾ with their ground state (8 atoms, 4×4×4 k-mesh, 11×11×11 k-mesh for the density and further k-points of its own for the field's response): 4.4 min on 16 vCPUs (AMD EPYC).", "Together these used 93 vCPU-minutes."]}}